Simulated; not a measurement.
{"material": "amorphous SiO₂/largely crystalline HfO₂ with an oxide layer of 75% Zr and 25% Pm", "family": "dipole layers between amorphous silica and largely crystalline hafnia", "design": {"dopant": "Zr", "codopant": "Pm", "share": 25}, "added_cations_1e14_per_cm2": {"Pm": 1.81, "Zr": 5.44}, "method": "Learned potentials made this structure. NEP89 quenched the two films, and PET-MAD relaxed them, and then, with every mass set to 25 u, melted the middle of the stack at 5000 K, held it at 3200 K for 4.5 ps, cooled it to 1400 K in 9 ps and then to 100 K, and relaxed it. r²SCAN in our DFT code at 500 eV (PAW, Γ point, dipole correction) then relaxed it for up to 12 steps, towards 0.12 eV/Å. Atoms tagged 0 stayed where the potentials put them, and those tagged 2 moved as one body. The undoped stacks' and crystalline oxides' values were calculated beforehand in our DFT code, with the same PAW files. A threshold shift is the vacuum step of a blank, which is the same stack with a layer of HfO₂, less this stack's. The learned potential is poor for open 4f shells, so it melted La in place of Pm, and only the DFT relaxation tells the two apart. There Pm is trivalent, with its 4f electrons held in the core, so their levels are left out of the gap.", "check_against_measurements": "This method missed its check: for six elements, differences between mean shifts were 0.32 V off, where 0.25 was allowed and predicting no change gives 0.44. That supports a large change's direction, and not its size. The other quantities are unchecked. No measured shift was compared for Pm. No measured shift was compared for Zr.", "limits": "There is no silicon channel, gate metal or fixed charge, and the layer was put at the interface by hand. The potentials have no explicit long-range electrostatics. PET-MAD's energies favour large dipoles more than r²SCAN's do, so it probably exaggerates differences between layers. The slab's free faces can set its gap. The melt's height is fixed by an assumed volume for each oxide, which the added thickness mostly repeats.", "note": "This is one small glass. Its step scatters from glass to glass by 0.6 to 1.2 V, depending on the layer, so only the mean of many is a prediction. A state's shares are as our DFT code divides it among the atoms, and another division would give other shares.", "caution": "Some of these results are doubtful; see the notes after them.", "zero_of_the_shifts": "The blank only adds HfO₂ to HfO₂, which should shift nothing, yet its vacuum step lies 0.26 ± 0.05 V from that of the stack with no layer, for an unknown cause. So the zero of these shifts is unsure by about that much, and those from the blank were mostly more negative than the measured ones. This layer's mean shift is negative from the blank and positive from the stack with no layer, so the calculation doesn't show which way it moves a threshold.", "threshold_shift_of_all_cells_V": {"mean": -0.224, "standard_error": 0.069, "cells": 126, "mean_from_the_stack_with_no_layer": 0.037}, "r2SCAN": {"vacuum_step_hafnia_less_silica_eV": -1.317, "slab_gap_eV": 3.731, "highest_filled_state_shares": {"O": 0.95, "Si": 0.0, "Hf": 0.05, "Pm": 0.0, "Zr": 0.0}, "lowest_empty_state_shares": {"O": 0.35, "Si": 0.01, "Hf": 0.12, "Pm": 0.0, "Zr": 0.52}, "threshold_shift_V": 0.55, "largest_force_left_eV_per_angstrom": 0.104, "dopants": {"Pm": {"effective_coordination_number": 5.8, "oxygen_bond_angstrom": 2.399, "share_of_its_oxygens_on_Si": 0.7, "share_of_its_oxygens_on_Hf": 0.4}, "Zr": {"effective_coordination_number": 4.98, "oxygen_bond_angstrom": 2.08, "share_of_its_oxygens_on_Si": 0.36, "share_of_its_oxygens_on_Hf": 0.55}}, "Si_O_Si_bridges": 40, "oxygens_on_one_Si": 17, "O_O_bonds": 0}, "structure_from_the_learned_potentials": {"cell_angstrom": [10.5, 10.5, 29.0], "elements": "O Si Si O O Si Si O O Si O O O O O O Si Si O O O O O Si O O O O O Si O O Si Si Si O O O O O Si O Si O O Si O Si O O O O O O Si Si Si O Si O Si O O O O O Si Si Si O O O O O Hf O O O O O Hf O Hf O Hf O O O O Hf O O O O O Hf O Hf Hf O Hf O O Hf Hf O O O O Hf O O Hf O O Hf Hf O Hf Hf O Hf Hf O O O Hf O O O O Hf O Hf O O Hf Hf O O O O O O O O O Pm O Zr O Zr O O O O O Pm O Zr Zr Zr O Zr O O O", "tags": "10001001011011011111001100001111101001110010110010011001110010110010011122221221212122121122222112222121121211221221121211111121211221122211111111111111111111111111111", "positions_angstrom": [[3.631, 4.259, 9.57], [0.858, 0.258, 6.39], [0.683, 7.931, 6.042], [0.767, 7.976, 7.672], [2.968, 1.746, 13.63], [5.648, 7.048, 6.297], [1.409, 3.101, 6.455], [7.813, 4.275, 18.383], [6.904, 7.275, 5.244], [6.073, 2.262, 13.111], [9.493, 0.464, 11.533], [8.52, 2.298, 7.918], [7.64, 1.923, 12.769], [7.855, 9.223, 11.442], [2.857, 6.079, 7.762], [3.803, 4.171, 14.179], [8.686, 8.238, 15.079], [8.373, 1.577, 11.329], [9.81, 8.678, 16.204], [2.011, 9.065, 9.95], [10.346, 3.455, 6.197], [1.143, 9.414, 5.508], [5.963, 5.82, 14.053], [9.502, 9.302, 11.075], [4.306, 6.373, 5.641], [8.108, 4.556, 6.696], [7.948, 8.412, 7.329], [8.141, 2.042, 5.444], [9.56, 7.501, 10.854], [7.825, 2.706, 9.31], [7.174, 8.184, 15.77], [2.605, 7.682, 12.022], [7.604, 5.791, 17.727], [8.178, 8.204, 5.708], [6.586, 8.501, 10.76], [1.36, 10.481, 7.913], [1.685, 6.778, 5.514], [5.914, 3.8, 12.553], [6.342, 9.242, 9.338], [5.085, 1.3, 12.269], [8.206, 0.493, 5.998], [6.148, 6.028, 7.445], [3.464, 1.183, 12.207], [6.993, 0.261, 7.093], [4.215, 5.782, 12.124], [1.948, 9.112, 11.557], [1.627, 2.932, 8.042], [8.802, 3.104, 6.521], [10.002, 9.516, 9.516], [5.395, 8.51, 7.026], [6.852, 3.969, 8.947], [8.99, 2.894, 10.503], [5.194, 8.422, 11.635], [9.749, 0.4, 6.512], [2.838, 5.842, 6.168], [3.029, 5.75, 9.302], [8.454, 6.324, 10.561], [6.945, 6.917, 10.668], [6.639, 9.308, 7.761], [1.596, 1.596, 5.822], [4.908, 4.892, 13.245], [2.412, 4.269, 5.882], [3.946, 6.947, 9.886], [7.191, 1.438, 10.148], [9.667, 7.594, 5.519], [8.064, 9.692, 5.003], [4.103, 7.233, 11.461], [0.899, 9.18, 8.763], [7.376, 5.182, 8.013], [8.515, 5.855, 8.991], [2.803, 1.804, 10.891], [1.569, 5.539, 10.035], [4.595, 6.574, 22.185], [4.264, 8.324, 23.996], [3.116, 10.074, 23.57], [7.073, 4.824, 23.95], [2.81, 4.482, 19.223], [9.518, 8.327, 23.993], [7.116, 10.078, 21.991], [1.018, 6.394, 17.88], [0.452, 1.324, 22.464], [2.21, 3.133, 16.201], [5.709, 4.824, 22.472], [8.844, 5.31, 11.773], [3.119, 3.074, 23.568], [1.821, 4.83, 23.946], [8.164, 1.28, 16.105], [7.122, 6.568, 21.989], [6.425, 10.002, 18.006], [7.366, 10.239, 19.833], [4.592, 3.074, 22.177], [4.59, 10.077, 22.186], [9.843, 6.578, 22.18], [1.82, 1.324, 23.936], [9.517, 4.83, 23.997], [1.824, 10.206, 19.847], [6.177, 8.61, 20.269], [8.372, 6.575, 23.573], [5.707, 1.326, 22.475], [9.515, 1.32, 23.992], [8.37, 3.075, 23.578], [1.331, 3.881, 12.017], [1.867, 3.078, 21.984], [1.439, 3.053, 19.853], [4.619, 5.111, 18.651], [7.122, 3.075, 21.992], [4.576, 8.638, 16.69], [9.843, 3.078, 22.188], [0.565, 1.291, 20.408], [9.039, 2.598, 17.469], [9.836, 10.074, 22.175], [7.076, 8.324, 23.942], [1.96, 3.363, 9.979], [1.867, 10.072, 21.983], [1.871, 6.574, 21.984], [6.634, 2.974, 19.705], [0.825, 4.719, 16.658], [4.261, 1.329, 23.996], [1.83, 6.356, 19.803], [3.119, 6.573, 23.571], [3.651, 9.688, 19.536], [4.947, 8.534, 18.738], [10.186, 8.246, 18.164], [5.306, 3.201, 17.999], [0.6, 4.878, 20.408], [6.128, 6.563, 18.095], [0.458, 4.828, 22.469], [7.237, 5.568, 16.152], [1.823, 8.326, 23.94], [0.032, 1.348, 16.761], [0.905, 8.215, 20.077], [8.37, 10.074, 23.572], [7.073, 1.329, 23.951], [2.014, 1.001, 17.003], [8.825, 6.756, 18.061], [4.263, 4.82, 23.991], [0.456, 8.328, 22.465], [5.705, 8.326, 22.472], [0.974, 5.072, 14.642], [5.927, 1.255, 20.354], [5.693, 4.672, 20.284], [8.155, 1.732, 19.079], [1.262, 9.767, 17.964], [5.899, 2.469, 14.734], [8.51, 9.751, 14.417], [2.962, 10.116, 12.32], [9.495, 4.125, 16.144], [0.582, 6.156, 12.242], [4.006, 7.662, 14.493], [1.67, 3.269, 13.856], [0.041, 2.078, 14.053], [5.396, 6.819, 15.79], [2.485, 1.557, 18.866], [4.333, 5.215, 16.589], [9.082, 6.99, 14.171], [0.29, 3.418, 18.226], [3.709, 6.911, 19.193], [8.19, 4.806, 14.141], [9.039, 9.434, 19.178], [10.124, 0.445, 15.02], [4.4, 3.049, 16.03], [3.702, 9.514, 14.998], [1.66, 10.291, 15.27], [6.798, 10.268, 15.981], [3.924, 1.067, 16.338], [0.418, 9.064, 12.096], [5.469, 10.233, 14.562]]}, "structure_after_r2SCAN": {"cell_angstrom": [10.5, 10.5, 29.0], "elements": "O Si Si O O Si Si O O Si O O O O O O Si Si O O O O O Si O O O O O Si O O Si Si Si O O O O O Si O Si O O Si O Si O O O O O O Si Si Si O Si O Si O O O O O Si Si Si O O O O O Hf O O O O O Hf O Hf O Hf O O O O Hf O O O O O Hf O Hf Hf O Hf O O Hf Hf O O O O Hf O O Hf O O Hf Hf O Hf Hf O Hf Hf O O O Hf O O O O Hf O Hf O O Hf Hf O O O O O O O O O Pm O Zr O Zr O O O O O Pm O Zr Zr Zr O Zr O O O", "tags": "10001001011011011111001100001111101001110010110010011001110010110010011122221221212122121122222112222121121211221221121211111121211221122211111111111111111111111111111", "positions_angstrom": [[3.679, 4.279, 9.539], [0.858, 0.258, 6.39], [0.683, 7.931, 6.042], [0.767, 7.976, 7.672], [3.037, 1.725, 13.495], [5.648, 7.048, 6.297], [1.409, 3.101, 6.455], [7.876, 4.249, 18.152], [6.904, 7.275, 5.244], [6.116, 2.212, 12.973], [9.522, 0.432, 11.505], [8.52, 2.298, 7.918], [7.7, 1.905, 12.712], [7.875, 9.194, 11.421], [2.857, 6.079, 7.762], [3.861, 4.121, 14.011], [8.729, 8.18, 14.871], [8.42, 1.554, 11.273], [9.857, 8.673, 15.968], [2.01, 9.055, 9.943], [10.346, 3.455, 6.197], [1.143, 9.414, 5.508], [6.045, 5.741, 13.839], [9.519, 9.266, 11.067], [4.306, 6.373, 5.641], [8.108, 4.556, 6.696], [7.948, 8.412, 7.329], [8.141, 2.042, 5.444], [9.605, 7.481, 10.859], [7.828, 2.71, 9.302], [7.215, 8.132, 15.552], [2.577, 7.625, 11.991], [7.649, 5.756, 17.496], [8.178, 8.204, 5.708], [6.604, 8.47, 10.749], [1.36, 10.481, 7.913], [1.685, 6.778, 5.514], [5.928, 3.718, 12.347], [6.348, 9.221, 9.338], [5.153, 1.217, 12.138], [8.206, 0.493, 5.998], [6.148, 6.028, 7.445], [3.532, 1.123, 12.094], [6.993, 0.261, 7.093], [4.222, 5.73, 11.993], [1.948, 9.071, 11.544], [1.627, 2.932, 8.042], [8.802, 3.104, 6.521], [9.999, 9.494, 9.507], [5.395, 8.51, 7.026], [6.852, 3.969, 8.947], [9.025, 2.877, 10.465], [5.218, 8.386, 11.627], [9.749, 0.4, 6.512], [2.838, 5.842, 6.168], [3.06, 5.768, 9.295], [8.5, 6.311, 10.537], [6.987, 6.89, 10.665], [6.639, 9.308, 7.761], [1.596, 1.596, 5.822], [4.962, 4.823, 13.066], [2.412, 4.269, 5.882], [3.956, 6.993, 9.853], [7.212, 1.423, 10.121], [9.667, 7.594, 5.519], [8.064, 9.692, 5.003], [4.102, 7.223, 11.442], [0.899, 9.18, 8.763], [7.376, 5.182, 8.013], [8.534, 5.851, 8.967], [2.855, 1.741, 10.788], [1.61, 5.561, 10.032], [4.644, 6.568, 21.921], [4.314, 8.318, 23.732], [3.165, 10.068, 23.306], [7.122, 4.818, 23.685], [2.834, 4.465, 18.955], [9.567, 8.321, 23.729], [7.165, 10.071, 21.726], [1.062, 6.393, 17.633], [0.501, 1.318, 22.199], [2.215, 3.117, 15.981], [5.758, 4.817, 22.207], [8.917, 5.267, 11.713], [3.168, 3.068, 23.303], [1.87, 4.823, 23.682], [8.225, 1.21, 15.838], [7.171, 6.562, 21.724], [6.445, 9.965, 17.75], [7.392, 10.224, 19.571], [4.641, 3.068, 21.913], [4.64, 10.071, 21.921], [9.892, 6.572, 21.916], [1.869, 1.318, 23.672], [9.566, 4.823, 23.732], [1.847, 10.201, 19.596], [6.2, 8.6, 20.017], [8.421, 6.568, 23.309], [5.756, 1.32, 22.21], [9.564, 1.314, 23.727], [8.419, 3.069, 23.314], [1.332, 3.845, 11.889], [1.916, 3.072, 21.719], [1.462, 3.05, 19.588], [4.653, 5.101, 18.426], [7.171, 3.069, 21.728], [4.568, 8.552, 16.463], [9.892, 3.072, 21.924], [0.59, 1.288, 20.145], [9.079, 2.548, 17.19], [9.886, 10.068, 21.911], [7.125, 8.318, 23.678], [2.027, 3.347, 9.939], [1.916, 10.065, 21.718], [1.92, 6.568, 21.719], [6.694, 2.964, 19.455], [0.836, 4.717, 16.427], [4.31, 1.323, 23.731], [1.869, 6.347, 19.552], [3.168, 6.567, 23.307], [3.675, 9.696, 19.272], [4.958, 8.52, 18.5], [10.232, 8.226, 17.926], [5.346, 3.189, 17.772], [0.636, 4.87, 20.143], [6.178, 6.53, 17.865], [0.507, 4.822, 22.204], [7.259, 5.508, 15.935], [1.872, 8.32, 23.676], [0.074, 1.309, 16.513], [0.93, 8.2, 19.831], [8.419, 10.068, 23.308], [7.122, 1.322, 23.686], [2.045, 0.954, 16.757], [8.88, 6.722, 17.782], [4.312, 4.814, 23.726], [0.505, 8.322, 22.201], [5.754, 8.319, 22.207], [1.016, 5.074, 14.406], [5.976, 1.251, 20.094], [5.736, 4.651, 20.037], [8.185, 1.692, 18.797], [1.285, 9.737, 17.722], [5.948, 2.445, 14.587], [8.546, 9.671, 14.174], [3.018, 10.055, 12.267], [9.525, 4.075, 15.855], [0.628, 6.078, 12.15], [4.12, 7.614, 14.222], [1.704, 3.217, 13.707], [0.11, 2.014, 13.846], [5.448, 6.762, 15.577], [2.5, 1.54, 18.61], [4.353, 5.208, 16.373], [9.152, 6.902, 14.019], [0.295, 3.412, 17.967], [3.753, 6.89, 18.98], [8.22, 4.804, 13.976], [9.062, 9.4, 18.924], [10.165, 0.362, 14.773], [4.432, 3.011, 15.845], [3.734, 9.444, 14.767], [1.703, 10.224, 15.045], [6.853, 10.221, 15.746], [3.954, 1.042, 16.119], [0.431, 9.067, 12.108], [5.492, 10.203, 14.37]]}, "notes_on_the_results": {"known_limit": "Where our DFT code holds a lanthanide's 4f shell in the core, it uses pslibrary's PAW files with an added f projector. That projector was set by agreement with VASP, so a repeat in VASP isn't wholly independent. "}, "run_times": ["melt and quench of 2 cells with the learned potential PET-MAD, 64 runs (167 atoms): 2,367 to 5,759 s each on 4 vCPUs (AMD EPYC, Intel Xeon).", "r²SCAN relaxation in our DFT code, 127 runs (167 atoms): 127 to 958 s each on 16 vCPUs (AMD EPYC, Intel Xeon).", "HSE06 single point in our DFT code, 4 runs (167 atoms): 510 to 1,216 s each on 16 vCPUs (AMD EPYC, Intel Xeon)."]}